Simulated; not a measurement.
{"formula": "Y2SnSi2", "space_group": "P4/mbm", "property": "Bader charges", "method": {"name": "r²SCAN, with Bader's analysis of the density", "program": "our DFT code", "known_error": "In our tests on over 100 crystals, our DFT code's and VASP's mean charges of an element differed by 0.01 e in the median, and by about 0.3 e at most, in perchlorates, where our DFT code's match a calculation with all the electrons."}, "notes": ["A Bader charge is not an oxidation state: in a salt it's usually smaller, and in an alloy it also counts how the atoms share the space.", "Our own script averages the atoms' charges, and gives any maximum of the density on a bond between two like atoms of a non-metal or metalloid to those atoms.", "Electrons between the atoms, as in an electride, count as an atom's unless the density has a maximum there.", "The values leave out spin–orbit coupling."], "values": {"mean_charges_e": {"Y": 1.59, "Sn": -0.55, "Si": -1.31}, "mean_basin_volumes_Å3": {"Y": 16.4, "Sn": 29.1, "Si": 24.8}}, "structure": {"cell": {"a": 7.298, "c": 4.184}, "sites": [["Y", "4g", 0.18, 0.68, 0], ["Sn", "2b", 0, 0, 0.5], ["Si", "4h", 0.3856, 0.8856, 0.5]], "relaxed_in": "r²SCAN", "starting_structure": "a calculated one from the Alexandria database"}, "ground_state": {"method": "r²SCAN", "program": "our DFT code", "energy_above_hull_meV_per_atom": 50, "magnetic_order": "none"}, "run_times": {"this_property": ["Our DFT code, r²SCAN single point with Bader charges (10 atoms, 384 k-points): 18 s on 4 vCPUs (AMD EPYC)."]}}